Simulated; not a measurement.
{"formula": "Pd", "space_group": "Fm-3m", "property": "band gap", "method": {"name": "HSE06, without phonons or spin–orbit coupling", "program": "dft", "known_error": "In our tests HSE06 closed several narrow gaps, of up to 0.3 eV, and an optical one of 0.75 eV. A zero can also be false where the real crystal has a lower symmetry."}, "caution": "The crystal's structure or ground state is in some doubt; see the notes after the results.", "values": {"band_gap_eV": 0.0}, "measured": ["Measured: band gap 0 eV (a metal, no gap)."], "structure": {"cell": {"a": 3.912}, "sites": [["Pd", "4a", 0, 0, 0]], "relaxed_in": "r²SCAN", "starting_structure": "a calculated one from the Open Quantum Materials Database"}, "ground_state": {"method": "r²SCAN", "program": "dft", "energy_above_hull_meV_per_atom": 0, "band_gap_eV": 0.0, "magnetic_order": "ferromagnetic"}, "notes_on_the_results": {"notes": ["Neither spin has a gap at the Fermi level in HSE06.", "The remaining notes are on the crystal's structure and ground state.", "The crystal's relaxation began in space group R-3m with 1 atom in the primitive cell, and ended within 0.03 Å of the higher symmetry of space group Fm-3m.", "Learned potentials relaxed some other structures of this formula and put them higher, and DFT didn't calculate them, so one may still be lower.", "DFT often gives a metal weak moments that the real one lacks, so this one's may not be real."]}, "run_times": {"this_property": ["HSE06 single point with band energies (1 atom, 10×10×10 k-mesh, bands at 4 k-points, spin-polarised): 7 s on 16 vCPUs (AMD EPYC).", "HSE06 single point (1 atom, 10×10×10 k-mesh, spin-polarised): 8 s on 16 vCPUs (AMD EPYC).", "Together these used 4.0 vCPU-minutes."]}}